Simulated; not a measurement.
{"formula": "LiGd2IrO6", "space_group": "P2_1/c", "property": "Bader charges", "method": {"name": "r²SCAN, with Bader's analysis of the density", "program": "our DFT code", "known_error": "In our tests on over 100 crystals, our DFT code's and VASP's mean charges of an element differed by 0.01 e in the median, and by about 0.3 e at most, in perchlorates, where our DFT code's match a calculation with all the electrons."}, "notes": ["A Bader charge is not an oxidation state: in a salt it's usually smaller, and in an alloy it also counts how the atoms share the space.", "Our own script averages the atoms' charges, and gives any maximum of the density on a bond between two like atoms of a non-metal or metalloid to those atoms.", "Electrons between the atoms, as in an electride, count as an atom's unless the density has a maximum there.", "The values leave out spin–orbit coupling.", "The remaining notes are on the crystal's structure and ground state.", "The ground state's two gaps alone don't show whether spin–orbit coupling has inverted the bands.", "Without a U, r²SCAN can turn an insulating oxide or halide with moments into a metal.", "The magnetic orders were compared without spin–orbit coupling, which is strong on Ir, and can change which is lowest.", "r²SCAN can give a metal moments that are too large, or that the real one lacks, and can choose the wrong order."], "caution": "The crystal's structure or ground state is in some doubt; see the notes after the results.", "structure": {"cell": {"a": 5.305, "b": 5.711, "c": 9.162, "beta": 123.47}, "sites": [["Li", "2a", 0, 0, 0], ["Gd", "4e", 0.2254, 0.0782, 0.7447], ["Ir", "2d", 0.5, 0, 0.5], ["O", "4e", 0.139, 0.1847, 0.4464], ["O", "4e", 0.2747, 0.7114, 0.4437], ["O", "4e", 0.3595, 0.0372, 0.2504]], "relaxed_in": "r²SCAN", "starting_structure": "a guess, made by putting other elements into another crystal's structure, and relaxing or resizing it with learned potentials"}, "values": {"mean_charges_e": {"Li": 0.9, "Gd": 2.18, "Ir": 1.94, "O": -1.2}, "mean_basin_volumes_Å3": {"Li": 2.9, "Gd": 13.9, "Ir": 11.0, "O": 12.3}}, "ground_state": {"method": "r²SCAN", "program": "our DFT code", "energy_above_hull_meV_per_atom": 0, "magnetic_order": "ferrimagnetic", "kind_of_order_is_decided_in_this_method": false}, "notes_on_the_results": {"notes": ["The remaining notes are on the crystal's structure and ground state.", "The magnetic order is undecided, since the lowest states are too close to rank with confidence.", "The gap depends on the order: in r²SCAN and on the same k-points, another state, with opposed spins and no net moment, has a gap of 0.26 eV.", "By the formula's charges, its Ir has four 5d electrons, and in an octahedron spin–orbit coupling usually leaves such an ion with no moment (J = 0). So the real crystal may well have no moments on Ir, and no order of them. In our tests K₂OsBr₆ and Ba₂YIrO₆ kept their moments even with the coupling, though both are really non-magnetic (Warzanowski et al., doi:10.1103/PhysRevB.108.125120, 2023; and Hammerath et al., arXiv:1707.06027, 2017)."]}, "run_times": {"this_property": ["Our DFT code, r²SCAN single point with Bader charges (20 atoms, 420 k-points, spin-polarised): 2.4 min on 16 vCPUs (Intel Xeon)."]}}